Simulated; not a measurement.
{"formula": "SiC", "space_group": "R3m", "property": "Bader charges", "method": {"name": "r²SCAN, with Bader's analysis of the density", "program": "our DFT code", "known_error": "In our tests on over 100 crystals, our DFT code's and VASP's mean charges of an element differed by 0.01 e in the median, and by about 0.3 e at most, in perchlorates, where our DFT code's match a calculation with all the electrons."}, "notes": ["A Bader charge is not an oxidation state: in a salt it's usually smaller, and in an alloy it also counts how the atoms share the space.", "Our own script averages the atoms' charges, and gives any maximum of the density on a bond between two like atoms of a non-metal or metalloid to those atoms.", "The remaining notes are on the crystal's structure and ground state.", "The gap in r²SCAN is typically 20 to 30% too narrow, by our tests."], "caution": "The crystal's structure or ground state is in some doubt; see the notes after the results.", "values": {"mean_charges_e": {"Si": 2.88, "C": -2.88}, "mean_basin_volumes_Å3": {"Si": 4.3, "C": 16.4}}, "structure": {"cell": {"a": 3.079, "c": 143.503}, "sites": [["Si", "3a", 0, 0, 0], ["Si", "3a", 0, 0, 0.0351], ["Si", "3a", 0, 0, 0.0877], ["Si", "3a", 0, 0, 0.1404], ["Si", "3a", 0, 0, 0.193], ["Si", "3a", 0, 0, 0.2456], ["Si", "3a", 0, 0, 0.2983], ["Si", "3a", 0, 0, 0.3509], ["Si", "3a", 0, 0, 0.4035], ["Si", "3a", 0, 0, 0.4386], ["Si", "3a", 0, 0, 0.5088], ["Si", "3a", 0, 0, 0.5439], ["Si", "3a", 0, 0, 0.614], ["Si", "3a", 0, 0, 0.6491], ["Si", "3a", 0, 0, 0.7193], ["Si", "3a", 0, 0, 0.7895], ["Si", "3a", 0, 0, 0.8246], ["Si", "3a", 0, 0, 0.8947], ["Si", "3a", 0, 0, 0.9298], ["C", "3a", 0, 0, 0.0132], ["C", "3a", 0, 0, 0.0483], ["C", "3a", 0, 0, 0.1009], ["C", "3a", 0, 0, 0.1535], ["C", "3a", 0, 0, 0.2062], ["C", "3a", 0, 0, 0.2588], ["C", "3a", 0, 0, 0.3115], ["C", "3a", 0, 0, 0.3641], ["C", "3a", 0, 0, 0.4167], ["C", "3a", 0, 0, 0.4518], ["C", "3a", 0, 0, 0.5219], ["C", "3a", 0, 0, 0.557], ["C", "3a", 0, 0, 0.6272], ["C", "3a", 0, 0, 0.6623], ["C", "3a", 0, 0, 0.7325], ["C", "3a", 0, 0, 0.8026], ["C", "3a", 0, 0, 0.8377], ["C", "3a", 0, 0, 0.9079], ["C", "3a", 0, 0, 0.943]], "relaxed_in": "r²SCAN", "starting_structure": "a calculated one from the Materials Project"}, "ground_state": {"method": "r²SCAN", "program": "our DFT code", "energy_above_hull_meV_per_atom": 0, "magnetic_order": "none"}, "notes_on_the_results": {"notes": ["The remaining notes are on the crystal's structure and ground state.", "One structure of this formula that might lie lower, SiC (a second form in space group R3m, with 98 atoms in its primitive cell), went uncalculated, so the energy above the hull may be too low."]}, "run_times": {"this_property": ["Our DFT code, r²SCAN single point with Bader charges (38 atoms, 169 k-points): 35 s on 16 vCPUs (AMD EPYC)."]}}